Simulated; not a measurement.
{"formula": "BaLa2Cr2TiO9", "space_group": "Cmmm", "property": "magnetic ordering temperature, exchange couplings and magnons", "method": {"name": "r²SCAN linear response, with a classical Monte Carlo", "program": "The DFT code and UppASD 6.0.2", "known_error": "On insulators it came within a fifth of the measured ordering temperature for 10 of 16 in our first test, but within a quarter for only 3 of 11 in a second, where it gave 0.5 to 5 times the measured one."}, "notes": ["The spins are turned slightly, with all the electrons free to relax, and the energy is mapped on E = −Σ J e·e over pairs of unit vectors, so a positive J favours parallel spins.", "The magnons are from linear spin-wave theory without anisotropy.", "The response is on a k-mesh of 48 points, with 312 empty bands and a smearing of 0.05 eV.", "The response leaves out the U with which the crystal was relaxed.", "The Curie–Weiss temperature is much rougher than an ordering temperature, and can have the wrong sign where couplings compete.", "A coupling's neighbours are the number of such pairs that an atom of its first site has, on average.", "With the same couplings, quantum spins S would have mean-field and Curie–Weiss temperatures (S + 1)/S times as large as these classical ones.", "For Cr, Mn, Fe and Ni, r²SCAN's couplings are about 1.1 to 1.7 times too strong (judging by Alaei et al., arXiv:2504.15764). Classical spins order too low, which partly hides that in the temperature.", "The remaining notes are on the crystal's structure and ground state.", "In our tests on oxides, the gap in r²SCAN with a U missed measured ones by 0.5 eV on average, and was about as often too wide as too narrow.", "r²SCAN+U can choose the wrong magnetic order, or give one to a crystal that really has none."], "values": {"neel_temperature_K": 181, "mean_field_temperature_K": 339, "curie_weiss_temperature_K": -393, "model_keeps_the_order": true, "magnon_bandwidth_meV": 62, "fastest_magnon_speed_km_per_s": 27, "slowest_magnon_speed_km_per_s": 13, "mean_spins_with_what_they_induce_μB": {"Cr": 2.93}, "chief_couplings": [{"pair": "Cr–Cr", "distance_Å": 3.91, "neighbours": 4, "spins": "opposed", "J_meV": -22.8}, {"pair": "Cr–Cr", "distance_Å": 5.53, "neighbours": 1, "spins": "opposed", "J_meV": -2.5}, {"pair": "Cr–Cr", "distance_Å": 5.53, "neighbours": 4, "spins": "parallel", "J_meV": -0.6}, {"pair": "Cr–Cr", "distance_Å": 5.57, "neighbours": 2, "spins": "parallel", "J_meV": -2.1}]}, "structure": {"cell": {"a": 5.571, "b": 16.546, "c": 3.916}, "sites": [["Ba", "2a", 0, 0, 0], ["La", "4i", 0, 0.329, 0], ["Cr", "4j", 0, 0.1672, 0.5], ["Ti", "2c", 0.5, 0, 0.5], ["O", "2b", 0.5, 0, 0], ["O", "4f", 0.25, 0.25, 0.5], ["O", "4i", 0, 0.1738, 0], ["O", "8q", 0.2375, 0.4135, 0.5]], "relaxed_in": "r²SCAN+U (U = 1 eV on Cr and 1.4 eV on Ti)", "starting_structure": "a calculated one from the Materials Project"}, "ground_state": {"method": "r²SCAN+U", "program": "dft", "energy_above_hull_meV_per_atom": 19, "magnetic_order": "antiferromagnetic"}, "notes_on_the_results": {"notes": ["In this calculation it is an insulator.", "All of one atom's couplings add up to: Cr +87.6 meV. In such a sum each counts as positive where it favours this order. The model fades them out between 7 and 14 Å, and each sum is of the faded ones, though the chief couplings are given whole. In the model, parallel spins lie 95 meV per spin above this order, with the structure held.", "In the model this order is stable against every small turn, so no spiral, canting or other order lies lower."]}, "run_times": {"this_property": ["r²SCAN single point (30 atoms, 48 k-points, spin-polarised, light settings): 13 s on 16 vCPUs (AMD EPYC).", "r²SCAN single point with exchange couplings (30 atoms, 48 k-points, spin-polarised): 4.6 min on 16 vCPUs (AMD EPYC).", "UppASD, classical Heisenberg Monte Carlo temperature scan with the model's ground state and spin waves (4 spins and 240 couplings per cell, supercells of some thousands of spins): 19 s on 16 vCPUs (Intel Xeon).", "Together these used 83 vCPU-minutes."]}}